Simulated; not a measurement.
{"formula": "Sr2CaV2O8", "space_group": "R-3m", "property": "refractive index and optical absorption", "method": {"name": "r²SCAN by independent particles, moved to HSE06's gap, without excitons, local fields, phonons or spin–orbit coupling", "program": "dft", "known_error": "In our tests on 54 crystals with direct gaps over 1.2 eV, it missed the refractive index measured below the gap by 3% on average, while Abbe numbers were about a quarter too high, and absorption near the edge was often only half the measured."}, "notes": ["The onsets share the error of HSE06's gap. In our tests on 35 oxides of early transition metals to which it gave over 4 eV, HSE06's gap was always wider than the measured one, mostly an edge of absorption, by 1.0 eV on average.", "Coordinates of k are in the reciprocal axes of the conventional cell.", "The remaining notes are on the crystal's structure and ground state.", "In our tests on thirteen oxides of pentavalent V, the gap in r²SCAN was from 13% narrower than the measured one to 30% wider, and more often wider."], "values": {"refractive_index_at_long_wavelengths": 1.96, "electronic_permittivity": 3.83, "refractive_index_at_589_nm": 2.0, "refractive_index_at_589_nm_by_polarisation": {"across c": 1.99, "along c": 2.02}, "birefringence_at_long_wavelengths": 0.032, "birefringence_at_589_nm": 0.033, "abbe_number": 32, "onset_of_direct_absorption_at_1_per_μm_eV": 5.46, "onset_above_band_gap_eV": 0.22, "onset_of_direct_absorption_at_10_per_μm_eV": 5.57, "direct_absorption_at_589_nm_per_μm": 0, "efficiency_of_an_ideal_solar_cell_0.5_μm_thick_by_direct_absorption_percent": 0.0}, "structure": {"cell": {"a": 5.592, "c": 19.776}, "sites": [["Sr", "6c", 0, 0, 0.1997], ["Ca", "3a", 0, 0, 0], ["V", "6c", 0, 0, 0.4033], ["O", "6c", 0, 0, 0.3187], ["O", "18h", 0.1657, 0.8343, 0.0982]], "relaxed_in": "r²SCAN", "starting_structure": "a calculated one from the Open Quantum Materials Database"}, "ground_state": {"method": "r²SCAN", "program": "dft", "energy_above_hull_meV_per_atom": 18, "magnetic_order": "none"}, "notes_on_the_results": {"notes": ["Every transition is moved up by 1.22 eV, which makes the least direct gap 5.46 eV, as in HSE06. The band gap in HSE06 is 5.24 eV, and without phonons nothing is absorbed between the two.", "The transition across r²SCAN's least direct gap, at a point near k = (0.38, 0, 1.12), is weak: its Kane energy 2|p|²/m is 0.25 eV, as a mean over polarisations (0.38 across c and 0.00 along c). The first transition at that point whose mean Kane energy is 1 eV or more lies 1.72 eV higher.", "Some polarisation reaches 1 per μm at 5.46 eV, and at 5.57 eV all of them do, a spread of 0.11 eV. By axis, it is first reached at 5.46 eV across c and 5.57 eV along c.", "Up to 12 eV, the mean ε₂, smoothed, has peaks of 6.6 at 5.9 eV, 5.3 at 7.6 eV and 7.3 at 9.3 eV."]}, "run_times": {"this_property": ["HSE06 single point with band energies (13 atoms, 36 k-points, bands at 4 k-points): 15 s on 16 vCPUs (AMD EPYC).", "r²SCAN single point with independent-particle optics, 2 runs (13 atoms, 108 k-points): 12 s (1 k-point for the optics, 48 empty bands) and 6.9 min (64 empty bands) on 4 vCPUs (AMD EPYC).", "Together these used 32 vCPU-minutes."]}}